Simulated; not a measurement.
{"formula": "Mg2TiO4", "space_group": "P4_122", "property": "vacancy", "of": {"defect": "Mg vacancy", "site": ["Mg", "4a", 0, 0.2485, 0], "charge": 0}, "method": {"name": "r²SCAN supercell, relaxed in a fixed cell", "program": "dft", "known_error": "In 25 pure metals the vacancy's energy was 0.3 eV from the measured one on average and up to 1.1 eV off, and five vacancies other than O's in compounds with a gap were 0.2 to 1.1 eV too low; no alloy or metallic compound was checked, and of magnetic compounds only two oxides, whose O vacancies were 0.3 and 0.9 eV too high."}, "notes": ["It is in a supercell of 112 atoms that repeats every 11.9 Å.", "In the compound the chemical potential of Mg is at most its element's, and wherever it is lower, the vacancy costs less by as much.", "Only the neutral defect was calculated, though in a crystal with a gap a charged one may cost less.", "An element's sites are numbered in the order in which the structure lists them.", "The remaining notes are on the crystal's structure and ground state.", "In a wide-gap oxide of Ti, V, Nb, Ta, Mo or W, the gap in r²SCAN is typically 0 to 15% below the measured edge of absorption, by our tests."], "caution": "Some of these results are doubtful; see the notes after them.", "values": {"formation_energy_with_its_atom_put_in_its_element_eV": 9.33, "the_same_with_no_atom_moved_eV": 10.1, "element_as": "hcp Mg (space group P6_3/mmc)", "change_of_net_moment_muB": 2.0}, "structure": {"cell": {"a": 5.978, "c": 8.396}, "sites": [["Mg", "4a", 0, 0.2485, 0], ["Mg", "4c", 0.2521, 0.2521, 0.375], ["Ti", "4b", 0.5, 0.2365, 0], ["O", "8d", 0.0266, 0.2627, 0.7523], ["O", "8d", 0.2607, 0.4831, 0.9834]], "relaxed_in": "r²SCAN", "starting_structure": "a calculated one from the Materials Cloud three-dimensional crystals database, as copied in the data set Massive Atomic Diversity"}, "ground_state": {"method": "r²SCAN", "program": "dft", "energy_above_hull_meV_per_atom": 5, "magnetic_order": "none"}, "notes_on_the_results": {"notes": ["Of the sites that DFT relaxed, the cheapest is Mg1.", "Relaxing moves the nearest atoms: 6 O by 0.16 Å outwards on average.", "The crystal's gap in r²SCAN is 3.97 eV, and the vacancy leaves 2.0 empty states in it, about 0.8 eV above the valence band.", "Many real oxides, nitrides and halides trap a hole on one or two anions beside a cation's vacancy, and a functional without exact exchange tends to spread it. So such a vacancy's empty levels may lie much deeper in the gap, and nothing here shows that it is a shallow acceptor.", "A learned potential (PET-OMat) gave DFT its first guesses, and found no other low minimum by pushing the atoms around this vacancy. Eight further starting structures for DFT had a new bond between two of the vacancy's anions. Those gave no clearly lower form. Also relaxed: Mg1 from a starting structure with bonded anions, 0.04 eV higher (its largest move is O's 0.95 Å, its shortest new contact is O–O at 1.50 Å and its highest filled level lies about 0.8 eV above the valence band); Mg2 from its first guess, 0.42 eV higher (its largest move is Ti's 0.19 Å); Mg1 from a starting structure with bonded anions, 0.54 eV higher (its largest move is O's 1.28 Å, its shortest new contact is O–O at 1.47 Å and its highest filled level lies about 0.5 eV above the valence band); Mg1 from a starting structure with bonded anions, 0.68 eV higher; Mg1 from a starting structure with bonded anions, 0.95 eV higher; Mg2 from a starting structure with bonded anions, 1.24 eV higher; Mg2 from a starting structure with bonded anions, 1.27 eV higher; Mg2 from a starting structure with bonded anions, 1.32 eV higher; Mg2 from a starting structure with bonded anions, 1.87 eV higher."]}, "run_times": {"this_property": ["The learned potential PET-OMat, relaxations of a supercell with a vacancy (111 atoms, 2 defect positions): 1.8 min on 16 vCPUs (AMD EPYC).", "r²SCAN relaxation in a fixed cell, 13 runs (2×2×2 k-mesh): from 39 s (112 atoms, 5 steps) to 3.4 min (111 atoms, spin-polarised, 12 steps) on 16 vCPUs (AMD EPYC), summing to 19 min.", "r²SCAN single point, 28 runs (111 atoms): from 39 s to 1.7 min (both of those: 2×2×2 k-mesh, spin-polarised) on 16 vCPUs (AMD EPYC), summing to 32 min.", "r²SCAN single point, 2 runs (28 atoms): 13 s (32 k-points) and 20 s (64 k-points) on 4 vCPUs (AMD EPYC).", "Together these used 14 vCPU-hours.", "Its runs, timed or not, include those on the perfect crystal, but not any shared ones behind its element's energy."]}}